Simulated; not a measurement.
{"formula": "Ni12SnGe3", "space_group": "P4/mmm", "property": "Bader charges", "method": {"name": "r²SCAN, with Bader's analysis of the density", "program": "our DFT code", "known_error": "In our tests on over 100 crystals, our DFT code's and VASP's mean charges of an element differed by 0.01 e in the median, and by about 0.3 e at most, in perchlorates, where our DFT code's match a calculation with all the electrons."}, "notes": ["Sites are numbered by element in the order of the structure's list, and are given only where an element's atoms differ by 0.05 e or more.", "A Bader charge is not an oxidation state: in a salt it's usually smaller, and in an alloy it also counts how the atoms share the space.", "Our own script averages the atoms' charges, and gives any maximum of the density on a bond between two like atoms of a non-metal or metalloid to those atoms.", "Electrons between the atoms, as in an electride, count as an atom's unless the density has a maximum there.", "The values leave out spin–orbit coupling."], "caution": "The crystal's structure or ground state is in some doubt; see the notes after the results.", "values": {"mean_charges_e": {"Ni": -0.1, "Sn": 0.6, "Ge": 0.22}, "charges_of_unlike_sites_e": {"Ni1": -0.23, "Ni2": -0.06, "Ni3": -0.06, "Ni4": -0.13, "Ni5": -0.08}, "mean_basin_volumes_Å3": {"Ni": 10.9, "Sn": 14.4, "Ge": 12.4}}, "structure": {"cell": {"a": 3.579, "c": 14.244}, "sites": [["Ni", "1a", 0, 0, 0], ["Ni", "1b", 0, 0, 0.5], ["Ni", "2g", 0, 0, 0.256], ["Ni", "4i", 0, 0.5, 0.1345], ["Ni", "4i", 0, 0.5, 0.3778], ["Sn", "1c", 0.5, 0.5, 0], ["Ge", "1d", 0.5, 0.5, 0.5], ["Ge", "2h", 0.5, 0.5, 0.2551]], "relaxed_in": "r²SCAN", "starting_structure": "a calculated one from the Alexandria database"}, "ground_state": {"method": "r²SCAN", "program": "our DFT code", "energy_above_hull_meV_per_atom": 8, "magnetic_order": "ferromagnetic", "kind_of_order_is_decided_in_this_method": false}, "notes_on_the_results": {"notes": ["The remaining notes are on the crystal's structure and ground state.", "The magnetic order is undecided, since the lowest states are too close to rank with confidence. DFT often gives a metal weak moments that the real one lacks, so this one's may not be real."]}, "run_times": {"this_property": ["Our DFT code, r²SCAN single point with Bader charges (16 atoms, 1,176 k-points, spin-polarised): 2.0 min on 16 vCPUs (AMD EPYC)."]}}